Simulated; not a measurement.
{"material": "ZrO2 with Ti on 6.25% of the cation sites, as a (001) film at +1% biaxial strain", "series": ["Fluorite oxides with 2 Ti on cation sites, in a cell of 32 formula units, as a (001) film at +1% strain: the host changes", "ZrO2 with 2 X on cation sites, in a cell of 32 formula units, as a (001) film at +1% strain: the element X changes", "ZrO2 with 2 Ti on cation sites, in a cell of 32 formula units, as a (001) film: the strain changes"], "method": "Plane-wave PAW DFT in our DFT code, with static nuclei, in a neutral periodic cell of 32 formula units, Zr30Ti2O64. Structures were searched with the learned potential PET-MAD, which also proposed the steps, and relaxed on r²SCAN+rVV10's forces at the k-point (¼, ¼, ¼). Values in r²SCAN, PBEsol and LDA are each relaxed again in that functional, on its own lattice, and HSE06's are single points on the r²SCAN+rVV10 structures. Energies, gaps and charges are taken on four k-points that include Γ, after a search for lower electronic states, which also tries spin in the main method, and in the others if the gap is narrow. A gap is between the last filled and the first empty level there, a defect's included. The smooth cutoff is centred at 570 eV, or 510 eV in HSE06. The film is a bulk cell with no surfaces, whose plane is held at this strain from the same composition's stress-free polar phase (positive is tensile). It can stretch and shear out of that plane. The polar phase's long axis is a, its polar and spacer layers alternate along b, and its polar axis is c. Space groups are those of the pure oxides. The starting state was tested for a plateau by relaxing its atoms further, towards 0.001 eV/Å, and then its cell if they moved, and any fall of over 0.5 meV per formula unit was kept. The reversed states and any minimum on a route weren't tested so. The cations are in one fixed quasi-random arrangement. Coordinations are Hoppe's effective ones, with their weighted bond lengths. The dopants' and vacancies' sites aren't searched again in the reversed state, so it can differ in energy. Uniform reversal is a climbing elastic band on which the rows of anions along c are held in step, as is the ions' net shift along a and b. The atoms are otherwise free. A barrier is its top over the starting state. That top wasn't tested for a second unstable direction, so a lower way may lie beside it. The polarisation is half the charge that a reversal moves along c, by Berry phases. Those phases, and the images' and the reversed state's energies, are at (¼, ¼, ¼). The steepest slope is the field along c at which the band's own path would run downhill throughout. Nothing is relaxed in a field, so it only estimates the intrinsic coercive field. Real films switch by nuclei and moving walls, at lower fields. The free path holds no atoms, and its barrier depends on the cell's size. It was searched with PET-MAD, on which its way between the saddles rests. The other methods have only the saddle that is highest in the main one.", "known_errors": ["The checks against measurements give mean differences, for r²SCAN+rVV10 unless another method is named. Our marks were set beforehand. A value's is in brackets, and changes between compositions or stresses have to be within 50% of their size, with 80% going the right way.", "The polarisation by the tetragonal route, against spontaneous ones inferred from Y-doped HfO2 films: 12% off on 3 values (mark 20%). This met our marks.", "That polarisation, against √3 times the remanent one of (111) HfO2 films with Ce, Y or Zr: 2.1 times as large on 5 values (mark 20%); the changes are 46% off; 2 of 2 go the right way. This missed our marks. A remanent value counts only the part of a film that is polar and switches.", "The steepest slope of a uniform reversal's energy against its polarisation, on the route where it's least, against the coercive fields along c of (111) HfO2 films with Ce, Y or Zr: 7.7 times as large on 5 values (mark 50%). This missed our marks. Films switch by nuclei and moving walls.", "Barriers have no measured values. Other dopants weren't checked, nor the effects of vacancies or strain.", "VASP's r²SCAN+rVV10 differs by 4% on 22 barriers (of 74 meV per formula unit on average).", "In undoped crystals, on 24 barriers (of 106 meV per formula unit on average), the differences from the RPA are 5% for r²SCAN+rVV10, 7% for r²SCAN, 5% for PBEsol, 9% for LDA and 12% for HSE06.", "The free path is searched twice, the second time harder, and the lower sound one is kept. ", "Our DFT code warns that the Berry phases' mesh is coarse, but 2×2×4 k-points changed 15 polarisations by 0.3% at most.", "Another quasi-random arrangement of the dopants changed 48 uniform barriers by 11% on average, and 37 meV per formula unit at most."], "doubts": ["Some of these results are doubtful; see the notes after them."], "starting_state": {"r²SCAN+rVV10": {"a_b_c_A": [5.317, 5.091, 5.044], "angles_deg": [90.4, 90.0, 90.0], "volume_per_cation_site_A3": 34.13, "by_element": {"Ti": {"coordination": 5.4, "bond_A": 1.983, "bader_charge_e": 2.35}, "Zr": {"coordination": 6.6, "bond_A": 2.147, "bader_charge_e": 2.69}, "O": {"coordination": 3.3, "bond_A": 2.134, "bader_charge_e": -1.33}}, "mean_anion_shifts_from_fluorite_A": {"tetragonal_along_a": 0.38, "polar_along_c": 0.258, "antipolar_along_c": 0.265}, "mean_stress_in_the_plane_GPa": 3.6}, "gap_eV": {"r²SCAN+rVV10": 3.44, "HSE06": 4.71}}, "uniform_reversal": {"by the tetragonal structure": {"motion": "The threefold oxygens go back through their fluorite sites, and the same layers end polar.", "barrier_meV_per_formula_unit": {"r²SCAN+rVV10": 26.6, "LDA": 30.4, "HSE06": 20.4}, "HSE06_along_the_band": {"about": "The r²SCAN+rVV10 top is image 9, where the start is 0. HSE06 was run on each inner image whose r²SCAN+rVV10 energy over the start is positive and exceeds 80% of HSE06's at that top, and its highest counts as its top. Its own path wasn't relaxed.", "energy_by_image_meV_per_formula_unit": {"3": 15.3, "4": 19.7, "5": 19.3, "6": 16.5, "7": 18.9, "8": 20.4, "9": 18.6, "10": 18.1, "11": 5.5, "15": -10.6, "16": 3.7, "17": 4.6, "18": 2.0, "21": 9.1, "22": 12.7, "23": 10.9}}, "polarisation_uC_per_cm2": {"r²SCAN+rVV10": 47.2, "r²SCAN": 43.5, "PBEsol": 48.5, "LDA": 52.9}, "reversed_state's_energy_meV_per_formula_unit": {"r²SCAN+rVV10": 3.2, "r²SCAN": 3.6, "PBEsol": 2.9, "LDA": 2.5}, "no_field": "In r²SCAN+rVV10, r²SCAN, PBEsol and LDA the band takes another way, or is too irregular for one.", "r²SCAN+rVV10": {"tetragonal_minimum": "a distorted one, in which only 67% of the Hf and Zr that could have eight bonds keep them", "note": "A structure on the way lies below both polar states, so they're only metastable against it.", "anions'_mean_travel_against_the_cations_A": 0.522, "effective_charge_of_an_anion_over_that_travel_e": -1.93, "images": {"charge_switched_uC_per_cm2": [0.0, 6.6, 13.4, 20.9, 28.9, 37.9, 46.7, 46.9, 47.2, 47.3, 47.4, 47.4, 47.4, 47.1, 51.3, 57.3, 64.8, 68.3, 72.9, 76.6, 78.8, 81.0, 84.0, 87.6, 91.3, 94.3], "energy_meV_per_formula_unit": [0.0, 4.6, 14.1, 22.2, 25.4, 22.5, 19.2, 21.7, 25.3, 26.8, 26.8, 21.6, 9.1, -3.9, -2.6, 16.5, 25.9, 24.0, 17.1, 11.6, 14.5, 19.7, 21.6, 16.9, 8.0, 3.2], "largest_force_left_eV_per_A": 0.03}}, "top": {"r²SCAN+rVV10": {"a_b_c_A": [5.317, 5.091, 5.077], "angles_deg": [89.9, 85.5, 90.0], "volume_per_cation_site_A3": 34.25, "by_element": {"Ti": {"coordination": 4.1, "bond_A": 1.877, "bader_charge_e": 2.33}, "Zr": {"coordination": 6.2, "bond_A": 2.131, "bader_charge_e": 2.69}, "O": {"coordination": 3.0, "bond_A": 2.114, "bader_charge_e": -1.33}}, "mean_anion_shifts_from_fluorite_A": {"tetragonal_along_a": 0.343, "polar_along_c": -0.003, "antipolar_along_c": -0.075}, "mean_stress_in_the_plane_GPa": 1.3}, "gap_eV": {"r²SCAN+rVV10": 3.75, "HSE06": 5.03}}}, "with the layers changing roles": {"motion": "The spacer layers turn polar as the polar ones turn into spacers. Halfway is the Pbcn structure, or the tetragonal one where the antipolar shift vanishes.", "barrier_meV_per_formula_unit": {"r²SCAN+rVV10": 18.9, "r²SCAN": 10.0, "PBEsol": 14.9, "LDA": 24.0, "HSE06": 5.9}, "HSE06_along_the_band": {"about": "The r²SCAN+rVV10 top is image 15, where the start is 0. HSE06 was run on each inner image whose r²SCAN+rVV10 energy over the start is positive and exceeds 80% of HSE06's at that top, and its highest counts as its top. Its own path wasn't relaxed.", "energy_by_image_meV_per_formula_unit": {"1": 1.1, "2": 5.1, "3": 5.9, "4": 2.7, "5": -2.5, "6": -3.9, "7": -2.9, "8": -2.7, "9": -10.2, "10": -27.6, "14": -17.3, "15": -2.8, "16": -2.3, "17": -4.0, "18": -2.4, "19": 2.3, "20": 5.7, "21": 4.6, "22": 0.6}}, "polarisation_uC_per_cm2": {"r²SCAN+rVV10": 46.7, "r²SCAN": 43.2, "PBEsol": 48.0, "LDA": 52.6}, "steepest_slope_as_a_field_there_and_back_MV_per_cm": {"r²SCAN+rVV10": [22.6, 18.1], "r²SCAN": [23.9, 20.3], "PBEsol": [25.3, 21.3], "LDA": [25.1, 21.1]}, "reversed_state's_energy_meV_per_formula_unit": {"r²SCAN+rVV10": 0.0, "r²SCAN": 0.0, "PBEsol": 0.0, "LDA": 0.0}, "antipolar_shift_near_halfway_A": {"r²SCAN+rVV10": 0.24, "r²SCAN": 0.25, "PBEsol": 0.24, "LDA": 0.23}, "r²SCAN+rVV10": {"note": "A structure on the way lies below both polar states, so they're only metastable against it.", "anions'_mean_travel_against_the_cations_A": 0.517, "effective_charge_of_an_anion_over_that_travel_e": -1.93, "images": {"charge_switched_uC_per_cm2": [0.0, 3.6, 7.8, 12.9, 15.4, 17.7, 20.0, 24.0, 29.6, 34.7, 39.8, 44.2, 48.7, 51.1, 56.2, 63.6, 66.9, 71.5, 75.0, 76.6, 80.1, 84.7, 89.0, 93.4], "energy_meV_per_formula_unit": [0.0, 4.6, 12.3, 16.7, 15.1, 10.3, 9.4, 14.5, 19.1, 14.9, 0.7, -16.1, -21.1, -7.5, 9.4, 19.1, 17.2, 11.4, 10.9, 15.5, 16.7, 12.1, 4.5, 0.0], "largest_force_left_eV_per_A": 0.08}}, "top": {"r²SCAN+rVV10": {"a_b_c_A": [5.317, 5.091, 5.117], "angles_deg": [90.5, 84.4, 90.0], "volume_per_cation_site_A3": 34.46, "by_element": {"Ti": {"coordination": 5.2, "bond_A": 1.958, "bader_charge_e": 2.36}, "Zr": {"coordination": 6.4, "bond_A": 2.126, "bader_charge_e": 2.69}, "O": {"coordination": 3.2, "bond_A": 2.117, "bader_charge_e": -1.33}}, "mean_anion_shifts_from_fluorite_A": {"tetragonal_along_a": 0.398, "polar_along_c": -0.095, "antipolar_along_c": 0.241}, "mean_stress_in_the_plane_GPa": -1.1}, "gap_eV": {"r²SCAN+rVV10": 3.63, "HSE06": 4.89}}}, "across the cation planes": {"motion": "The threefold oxygens go on through a plane of cations, by the Pbcm structure. That moves charge the opposite way to the other two routes.", "barrier_meV_per_formula_unit": {"r²SCAN+rVV10": 129.0, "r²SCAN": 148.7, "PBEsol": 131.5, "LDA": 120.4, "HSE06": 170.1}, "polarisation_uC_per_cm2": {"r²SCAN+rVV10": 71.7, "r²SCAN": 74.4, "PBEsol": 70.9, "LDA": 68.3}, "steepest_slope_as_a_field_there_and_back_MV_per_cm": {"r²SCAN+rVV10": [12.9, 13.0], "r²SCAN": [14.0, 14.0], "PBEsol": [13.3, 13.6], "LDA": [13.5, 13.5]}, "reversed_state's_energy_meV_per_formula_unit": {"r²SCAN+rVV10": 0.2, "r²SCAN": 0.2, "PBEsol": 0.2, "LDA": 0.2}, "r²SCAN+rVV10": {"anions'_mean_travel_against_the_cations_A": 0.744, "effective_charge_of_an_anion_over_that_travel_e": -2.05, "images": {"charge_switched_uC_per_cm2": [0.0, 9.1, 20.3, 34.5, 52.0, 71.6, 91.4, 108.7, 122.7, 134.1, 143.3], "energy_meV_per_formula_unit": [0.0, 8.0, 32.8, 71.6, 110.9, 128.9, 110.9, 72.1, 33.7, 8.3, 0.2], "largest_force_left_eV_per_A": 0.03}}, "top": {"r²SCAN+rVV10": {"a_b_c_A": [5.317, 5.091, 4.899], "volume_per_cation_site_A3": 33.15, "by_element": {"Ti": {"coordination": 5.5, "bond_A": 1.993, "bader_charge_e": 2.34}, "Zr": {"coordination": 6.3, "bond_A": 2.147, "bader_charge_e": 2.68}, "O": {"coordination": 3.1, "bond_A": 2.122, "bader_charge_e": -1.33}}, "mean_anion_shifts_from_fluorite_A": {"tetragonal_along_a": 0.368, "polar_along_c": 0.612, "antipolar_along_c": 0.612}, "mean_stress_in_the_plane_GPa": 6.0}, "gap_eV": {"r²SCAN+rVV10": 3.39, "HSE06": 4.66}}}}, "easiest_uniform_route": {"r²SCAN+rVV10": "with the layers changing roles", "LDA": "with the layers changing roles", "HSE06": "with the layers changing roles"}, "lowest_free_path_found": {"search": "PET-MAD relaxed 14 paths, towards 3 reversed states. The one that was kept, by its r²SCAN+rVV10 top, began as the route with the layers changing roles, taken as a moving front. It has 4 high summits in PET-MAD, of which r²SCAN+rVV10 refined 2.", "barrier_meV_per_formula_unit": {"r²SCAN+rVV10": 17.8, "r²SCAN": 5.3, "PBEsol": 10.2, "LDA": 22.6}, "PET-MAD": {"deepest_well_on_the_way_under_both_polar_states_meV_per_formula_unit": 35}, "r²SCAN+rVV10": {"barrier_eV_per_cell": 0.57, "barrier_over_the_lowest_uniform_one": 0.94, "rows_of_oxygen_at_the_top": {"under a fifth of the way": 0, "on their way": 16, "over four fifths of the way": 0}}, "top": {"r²SCAN+rVV10": {"a_b_c_A": [5.317, 5.091, 5.117], "angles_deg": [90.7, 84.5, 90.0], "volume_per_cation_site_A3": 34.46, "by_element": {"Ti": {"coordination": 5.2, "bond_A": 1.956, "bader_charge_e": 2.36}, "Zr": {"coordination": 6.4, "bond_A": 2.127, "bader_charge_e": 2.69}, "O": {"coordination": 3.2, "bond_A": 2.116, "bader_charge_e": -1.33}}, "mean_anion_shifts_from_fluorite_A": {"tetragonal_along_a": 0.397, "polar_along_c": -0.093, "antipolar_along_c": 0.238}, "mean_stress_in_the_plane_GPa": -1.1}, "gap_eV": {"r²SCAN+rVV10": 3.65, "HSE06": 4.92}}}, "changes": {"from": "ZrO2 with Ti on 6.25% of the cation sites, as a (001) film at 0% biaxial strain", "the barrier to uniform reversal by the tetragonal structure, in meV per formula unit": {"r²SCAN+rVV10": -14.6, "LDA": -10.6, "HSE06": -17.7, "methods_agree_on_the_sign": "yes among these, but there is no value in r²SCAN and PBEsol"}, "the barrier to uniform reversal with the layers changing roles, in meV per formula unit": "Not compared, as the two cases' bands pass by different structures halfway.", "the barrier to uniform reversal across the cation planes, in meV per formula unit": {"r²SCAN+rVV10": 8.3, "r²SCAN": 12.5, "PBEsol": 6.7, "LDA": 0.8, "HSE06": 14.5, "methods_agree_on_the_sign": "too close to tell"}, "the barrier on the lowest free path found, in meV per formula unit": {"r²SCAN+rVV10": -10.4, "r²SCAN": -20.1, "PBEsol": -19.2, "LDA": -7.9, "methods_agree_on_the_sign": "yes"}, "the polarisation that reverses by the tetragonal structure, in μC/cm²": {"r²SCAN+rVV10": -5.4, "r²SCAN": -5.5, "PBEsol": -5.2, "LDA": -3.9, "methods_agree_on_the_sign": "yes"}, "the polarisation that reverses across the cation planes, in μC/cm²": {"r²SCAN+rVV10": 3.2, "r²SCAN": 3.0, "PBEsol": 3.0, "LDA": 1.6, "methods_agree_on_the_sign": "yes"}}, "r²SCAN+rVV10_structure_at_the_top_with_the_layers_changing_roles": {"cell_A": [[10.634, 0.0, 0.0], [0.0, 10.182, 0.0], [0.998, -0.095, 10.185]], "fractional_positions": {"Ti": "0.0287 0.9845 0.0130; 0.2270 0.5213 0.2673", "Zr": "0.0122 0.9869 0.5377; 0.9870 0.2223 0.2498; 0.9830 0.2521 0.7746; 0.0147 0.4866 0.0379; 0.0189 0.4832 0.5203; 0.9810 0.7560 0.2756; 0.9892 0.7318 0.7587; 0.2248 0.0020 0.2715; 0.2396 0.0233 0.7594; 0.2621 0.2721 0.0409; 0.2702 0.2685 0.5242; 0.2289 0.5034 0.7731; 0.2694 0.7671 0.0268; 0.2611 0.7636 0.5326; 0.5184 0.9869 0.0236; 0.5108 0.9848 0.5364; 0.4879 0.2317 0.2598; 0.4790 0.2541 0.7773; 0.5110 0.4910 0.0399; 0.5226 0.4839 0.5250; 0.4816 0.7493 0.2714; 0.4868 0.7298 0.7581; 0.7274 0.9972 0.2753; 0.7368 0.0230 0.7572; 0.7613 0.2625 0.0340; 0.7720 0.2664 0.5228; 0.7405 0.5205 0.2574; 0.7317 0.5012 0.7769; 0.7704 0.7701 0.0271; 0.7625 0.7649 0.5378", "O": "0.1508 0.1171 0.1269; 0.0631 0.0960 0.3714; 0.1555 0.1157 0.6109; 0.0637 0.0995 0.8640; 0.1097 0.3678 0.1634; 0.1911 0.4038 0.4103; 0.1116 0.3660 0.6523; 0.1498 0.3678 0.9071; 0.1677 0.6070 0.1146; 0.0653 0.5973 0.3539; 0.1488 0.6172 0.6287; 0.0687 0.6043 0.8758; 0.1043 0.8684 0.1492; 0.1450 0.8613 0.4051; 0.1140 0.8700 0.6616; 0.1866 0.9045 0.9177; 0.4080 0.1470 0.1055; 0.3133 0.1476 0.3596; 0.3997 0.1346 0.6301; 0.3148 0.1570 0.8729; 0.3551 0.3966 0.1733; 0.4393 0.3460 0.4223; 0.3613 0.3867 0.6611; 0.4001 0.3850 0.9173; 0.4132 0.6506 0.1160; 0.3103 0.6436 0.3603; 0.4047 0.6369 0.6051; 0.3170 0.6488 0.8605; 0.3584 0.8927 0.1562; 0.3968 0.8769 0.4114; 0.3608 0.8803 0.6619; 0.4350 0.8561 0.9125; 0.6509 0.1171 0.1298; 0.5608 0.0937 0.3701; 0.6584 0.1106 0.6032; 0.5663 0.1055 0.8599; 0.6104 0.3709 0.1642; 0.6890 0.3996 0.4154; 0.6125 0.3637 0.6581; 0.6506 0.3697 0.9124; 0.6624 0.6135 0.1069; 0.5649 0.6001 0.3575; 0.6511 0.6157 0.6285; 0.5670 0.5984 0.8699; 0.6074 0.8661 0.1562; 0.6470 0.8640 0.4120; 0.6117 0.8699 0.6651; 0.6885 0.9030 0.9174; 0.9123 0.1224 0.0963; 0.8143 0.1485 0.3538; 0.9010 0.1348 0.6273; 0.8157 0.1594 0.8652; 0.8622 0.3745 0.1622; 0.9399 0.3461 0.4136; 0.8625 0.3870 0.6565; 0.9011 0.3863 0.9103; 0.9044 0.6318 0.1297; 0.8177 0.6522 0.3728; 0.9086 0.6389 0.6073; 0.8194 0.6533 0.8593; 0.8538 0.8759 0.1681; 0.8967 0.8850 0.4156; 0.8636 0.8812 0.6680; 0.9427 0.8615 0.9241"}}, "notes_on_the_results": {"doubts": ["In r²SCAN the band by the tetragonal structure falls into another phase, and has its top between two forms of that, so its top (25.4 meV per formula unit) isn't counted as this route's barrier.", "In PBEsol the band by the tetragonal structure falls into another phase, and has its top between two forms of that, so its top (26.4 meV per formula unit) isn't counted as this route's barrier.", "In r²SCAN+rVV10 the band with the layers changing roles passes through a structure 21 meV per formula unit below both polar states. The barrier that is given counts from the start, and the climb out of that structure is larger.", "In PET-MAD the free path passes through a structure 35 meV per formula unit below both polar states. The barrier that is given counts from the start, and the climb out of that structure is larger.", "The structure found as the free path's top lies no higher than an end of its path in HSE06 (-3.9 meV per formula unit), so it's no top there, and isn't given as a barrier."]}, "run_times": ["tighter r²SCAN+rVV10 relaxations of the phases in our DFT code, 6 runs (96 atoms): 72 to 177 s each on 8 vCPUs (Intel Xeon).", "one route's r²SCAN+rVV10 relaxations and elastic bands in our DFT code, with starts and steps from PET-MAD, 4 runs (96 atoms): 767 to 4,842 s each on 8 vCPUs (AMD EPYC, Intel Xeon).", "a search for paths with PET-MAD, and its r²SCAN+rVV10 saddles in our DFT code, 2 runs (96 atoms): 1,538 to 1,739 s each on 16 vCPUs (Intel Xeon).", "r²SCAN+rVV10 single points in our DFT code, with a search for lower electronic states and Bader charges (96 atoms): 2,880 s on 8 vCPUs (Intel Xeon).", "the phases, bands and saddle relaxed again in r²SCAN, in our DFT code, with steps from PET-MAD (96 atoms): 3,250 s on 8 vCPUs (Intel Xeon).", "tighter r²SCAN relaxations of the phases in our DFT code (96 atoms): 198 s on 8 vCPUs (Intel Xeon).", "r²SCAN single points in our DFT code, with a search for lower electronic states (96 atoms): 554 s on 8 vCPUs (AMD EPYC).", "the phases, bands and saddle relaxed again in PBEsol, in our DFT code, with steps from PET-MAD (96 atoms): 2,880 s on 8 vCPUs (Intel Xeon).", "tighter PBEsol relaxations of the phases in our DFT code (96 atoms): 160 s on 8 vCPUs (Intel Xeon).", "PBEsol single points in our DFT code, with a search for lower electronic states (96 atoms): 134 s on 8 vCPUs (AMD EPYC).", "the phases, bands and saddle relaxed again in LDA, in our DFT code, with steps from PET-MAD (96 atoms): 2,642 s on 8 vCPUs (Intel Xeon).", "tighter LDA relaxations of the phases in our DFT code (96 atoms): 266 s on 8 vCPUs (Intel Xeon).", "LDA single points in our DFT code, with a search for lower electronic states (96 atoms): 168 s on 8 vCPUs (AMD EPYC).", "HSE06 single points in our DFT code, with a search for lower electronic states, 3 runs (96 atoms): 60 to 154 s each on one H100.", "r²SCAN+rVV10 single points in our DFT code, with a search for lower electronic states and Berry phases (96 atoms): 4,842 s on 8 vCPUs (Intel Xeon).", "r²SCAN single points in our DFT code, with a search for lower electronic states and Berry phases (96 atoms): 2,420 s on 8 vCPUs (AMD EPYC).", "PBEsol single points in our DFT code, with a search for lower electronic states and Berry phases (96 atoms): 647 s on 8 vCPUs (Intel Xeon).", "LDA single points in our DFT code, with a search for lower electronic states and Berry phases (96 atoms): 654 s on 8 vCPUs (AMD EPYC 9755)."]}